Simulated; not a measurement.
{"formula": "SrPt2Ga2", "space_group": "P4/nmm", "property": "plasma frequency and Fermi velocity", "method": {"name": "r²SCAN", "program": "The DFT code and BoltzTraP2 26.3.1", "known_error": "In our tests on 28 metals, its plasma frequencies missed the measured ones by 13% in the median and were mostly too high, most of all in the magnets Fe and FeSn, at 1.7 and 2.6 times the measured."}, "notes": ["BoltzTraP2 interpolated the bands from 660 irreducible k-points. The sums over the Fermi surface are at 300 K, without spin–orbit coupling. The plasma frequency is Drude's, unscreened. All electrons are taken to have one mean free path λ, which isn't calculated. Correlations that make electrons heavier are left out."], "structure": {"origin_choice": 2, "cell": {"a": 4.42, "c": 10.131}, "sites": [["Sr", "2c", 0.25, 0.25, 0.2465], ["Pt", "2a", 0.75, 0.25, 0], ["Pt", "2c", 0.25, 0.25, 0.6278], ["Ga", "2b", 0.75, 0.25, 0.5], ["Ga", "2c", 0.25, 0.25, 0.877]], "relaxed_in": "r²SCAN", "starting_structure": "a calculated one from the Alexandria database"}, "values": {"plasma_frequency_eV": 4.8, "rms_fermi_velocity_1e5_m_per_s": 6.16, "resistivity_times_mean_free_path_1e-16_ohm_m2": 13.9, "lowest_plasma_frequency_eV": 3.2, "highest_plasma_frequency_eV": 5.42, "resistivity_times_mean_free_path_along_best_axis_1e-16_ohm_m2": 10.7, "resistivity_times_mean_free_path_along_worst_axis_1e-16_ohm_m2": 34.4}, "ground_state": {"method": "r²SCAN", "program": "dft", "energy_above_hull_meV_per_atom": 0, "magnetic_order": "none"}, "notes_on_the_results": {"notes": ["The plasma frequency is 5.42 eV in the ab plane and 3.20 along c, with a root mean square of 4.80. On their own k-mesh, these sums have 0.46 states per eV and atom at the Fermi level.", "The resistivity times λ is 10.7 × 10⁻¹⁶ Ω m² in the ab plane and 34.4 along c, with a harmonic mean of 13.9."]}, "run_times": {"this_property": ["r²SCAN single point with band energies (10 atoms, 256 k-points, bands at 50 k-points): 21 s on 4 vCPUs (AMD EPYC).", "r²SCAN single point with band energies, 6 runs (10 atoms, 256 k-points): from 12 s (bands at 270 k-points) to 22 s (bands at 660 k-points) on 16 vCPUs (AMD EPYC), summing to 1.7 min.", "BoltzTraP2, band interpolation and Boltzmann transport, 4 runs (10 atoms, 10 bands): from 6 s (50 irreducible k-points) to 9 s (660 irreducible k-points) on 4 vCPUs (AMD EPYC), summing to 27 s.", "Together these used 30 vCPU-minutes."]}}